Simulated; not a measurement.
{"formula": "Mg3In4Ga", "space_group": "C2/m", "property": "relaxed structure and formation energy", "method": {"name": "r²SCAN", "program": "dft", "known_error": "On alloys and other crystals with few anions or none in our tests, it missed measured formation enthalpies by 0.05 eV per atom and volumes by 1.5% on average. Its competing phases and elements may have used any of our builds. Put on one zero, their energies agreed within 0.13 meV per atom in nine of ten, but about one magnetic run in fifty ended in another state."}, "notes": ["The hull is built from a list of measured and predicted phases of these elements, in the same method. Most of those were relaxed by a learned potential and then loosely by DFT, which in a few left the potential's cell as it was.", "The states at the Fermi level are averaged over about 0.1 eV.", "A label such as Mg1 counts that element's sites, in the structure's order.", "The crystal's structure is within 0.1 Å of space group Immm.", "The formation energy is relative to hcp Mg, tetragonal In and α-Ga."], "values": {"formation_energy_eV_per_atom": -0.046, "energy_above_hull_meV_per_atom": 82, "cohesive_energy_eV_per_atom": 2.24, "band_gap_eV": 0.0, "states_at_fermi_level_per_eV_per_atom": 0.37, "unenhanced_sommerfeld_coefficient_mJ_per_K2_per_mol_of_atoms": 0.88, "density_g_per_cm3": 5.32, "volume_Å3_per_atom": 23.47, "magnetic_order": "none", "dimensions_of_bonding": 3, "is_polar": false, "nearest_neighbours_Å": {"Mg–Ga": 2.8, "In–Ga": 2.95, "In–In": 3.07, "Mg–In": 3.09}, "neighbours": {"Mg1": "4 Ga at 2.80 Å, 4 In at 3.28 Å and 2 Mg at 3.40 Å", "Mg2": "9 In (4 at 3.09, 1 at 3.20 and 4 at 3.31 Å) and 2 Mg at 3.40 Å", "In1": "7 In (1 at 3.07, 4 at 3.15 and 2 at 3.40 Å) and 5 Mg (1 at 3.20 and 4 at 3.31 Å) [cuboctahedron]", "In2": "2 Ga at 2.95 and 2.96 Å, 3 In (1 at 3.07 and 2 at 3.40 Å) and 6 Mg (4 at 3.09 and 2 at 3.28 Å)", "Ga": "4 Mg at 2.80 Å and 4 In (2 at 2.95 and 2 at 2.96 Å)"}, "shortest_distances_of_other_pairs_Å": {"Ga–Ga": 3.4}, "lowest_mixture_of_other_formulas": [{"formula": "Mg3In4", "space_group": "Cmmm", "share_of_atoms": 0.5, "formation_energy_eV_per_atom": -0.123, "structure_is_by_analogy": true}, {"formula": "MgInGa", "space_group": "F-43m", "share_of_atoms": 0.375, "formation_energy_eV_per_atom": -0.144, "structure_is_from": "Alexandria"}, {"formula": "Mg2In5", "space_group": "P4/mbm", "share_of_atoms": 0.125, "formation_energy_eV_per_atom": -0.096, "structure_is_by_analogy": true}], "energy_above_that_mixture_meV_per_atom": 82}, "structure": {"cell": {"a": 25.014, "b": 4.453, "c": 3.401, "beta": 97.61}, "sites": [["Mg", "2a", 0, 0, 0], ["Mg", "4i", 0.15, 0, 0.6496], ["In", "4i", 0.279, 0, 0.7792], ["In", "4i", 0.4028, 0, 0.9028], ["Ga", "2d", 0, 0.5, 0.5]], "relaxed_in": "r²SCAN", "before_relaxation": {"source": "a calculated one from the Alexandria database", "space_group": "C2/m", "cell": {"a": 23.799, "b": 4.726, "c": 3.464, "beta": 93.92}, "sites": [["Mg", "2a", 0, 0, 0], ["Mg", "4i", 0.1421, 0, 0.5787], ["In", "4i", 0.2747, 0, 0.7579], ["In", "4i", 0.4009, 0, 0.9483], ["Ga", "2d", 0, 0.5, 0.5]]}}, "notes_on_the_results": {"notes": ["DFT reaches this structure both by itself and after a learned potential has taken the relaxation's first steps. No distortion of lower symmetry was looked for, except any that an order of spins or orbitals brings, so the crystal may be unstable against one.", "Another structure of this formula, one from Alexandria in space group C2/m, lies 32 meV per atom below the crystal. That structure has a formation energy of −0.079 eV per atom and 22.5 Å³ per atom, and is listed with 8 atoms in its primitive cell. On its own mesh of k-points, that structure's gap is zero in r²SCAN.", "No moments survive from a start with parallel spins."]}, "run_times": {"relaxation_and_ground_state": ["The learned potential PET-MAD, first guess at the structure, which DFT may not use (8 atoms): 14 s on 4 vCPUs (AMD EPYC).", "r²SCAN single point, 4 runs (8 atoms): from 14 s (49 k-points, spin-polarised) to 24 s (192 k-points, spin-polarised, light settings) on 4 vCPUs (Intel Xeon), summing to 69 s.", "r²SCAN relaxation, 4 runs (8 atoms): from 10 s (216 k-points, 9 steps) to 32 s (504 k-points, 7 steps) on 16 vCPUs, summing to 69 s.", "r²SCAN relaxation, 2 runs (8 atoms, 84 k-points): 16 s (2 steps) and 41 s (11 steps) on 4 vCPUs (Intel Xeon).", "r²SCAN single point with band energies (8 atoms, 270 k-points, bands at 306 k-points): 13 s on 16 vCPUs (AMD EPYC).", "Together these used 31 vCPU-minutes."]}}